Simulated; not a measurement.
{"what": "The least recoil energy that knocks GeO off a surface, as in sputtering and in the ion step of plasma atomic layer etching", "surface": "bare Ge(100), with buckled dimers (p(2×2)), then modified (added O: 1 in the cell, or 0.8 per nm²)", "kick": "It's given to the group GeO, led by its Ge, with ligands that it shared with its neighbours, along the outward normal. All its atoms get the same velocity, whereas a real collision usually hits one. Of a recoil of the Ge alone, only 82% would be the motion of the group as a whole, so its threshold could be quite different.", "series": "Other records change the material, its ending, the modifier, its coverage, the kicked atoms or the angle.", "method": "Born–Oppenheimer molecular dynamics in plane-wave PAW DFT, with r²SCAN in VASP, a cutoff of 400 eV and no dipole correction. It has a shifted 2×2 mesh, Gaussian smearing of 0.08 eV, whose free energy it follows, and the PAW files Ge, H and O.", "search": "The kicked atoms are given one common velocity, and the rest start still, at 0 K. Velocity Verlet moves them on VASP's forces, with no thermostat and a time step that keeps each move under about 0.1 Å. As bonds stretch, the electrons are solved again from spin-polarised starts, and a lower state is taken. A trial near the threshold then goes back to about where that state became the lower. The energy that it still gains is added to the outward motion of the kicked atoms and their ligands. A trial ends once the leading atom has turned back, or has come clear, with whatever it carries, by 2.5 Å more than the covalent radii's sum and at least 4 Å, or by 0.8 Å less once it's over the whole slab and pulled by under 0.2 eV/Å. One that does neither in 1.6 ps or 700 steps, or that nears the slab's next image, counts as not leaving. One that is clear counts as leaving if it has energy to spare. That is its kinetic energy along the normal, less the binding that remains and the numerical drift of the total energy, of which a hot molecule, or one with atoms that weren't kicked, is charged only its rise's share. The binding comes from the slab and the fragment calculated apart, each neutral and as it stands. Kicks are tried until one that takes it off and one that doesn't lie within 6%. That assumes that a stronger kick never does less, which can fail where the atom runs into others or can take them with it. Where that seemed likely, a weaker kick was tried too.", "limits": "This is one site and one direction, and counts only the first flight. What leaves is taken to be neutral, and the electrons stay in their lowest state that was found. Their total spin is free to change, which a real flight may be too quick for, and would then cost more. There are no vibrations, which would spread the threshold, and no spin–orbit coupling, which would lower it for a heavy open-shell atom. It isn't the ion energy at which sputtering begins, since an ion passes on only part of its energy, and that has to be turned outwards.", "check_against_measurements": "Three thresholds in r²SCAN were checked against electron-beam damage. A threshold's largest part is the energy to free an atom, which was checked by 24 elements' cohesive energies, without zero-point or spin–orbit terms. In r²SCAN those are a mean of 0.36 eV (6%) off, and the differences between elements 0.51 eV (25%), of which 94% have the right sign. The three thresholds meet the marks that were set beforehand, but those differences miss theirs, of 20%, so a comparison between elemental solids is rough. Ge's own cohesive energy is 3.89 eV, 0.8% over its sublimation enthalpy at 298 K (CODATA, 1989). Its bonds to other elements weren't checked.", "slab": "Ge₅₆H₁₆O, over 128 Å². The slab was cut from the bulk crystal, with 7 atomic layers and an H-capped back. The lowest 2 layers and their H are held. Of the surface before its modification: The p(2×2) buckling stands in for the real face's closely related c(4×2). The modified layer is the lowest, in r²SCAN+rVV10 in our DFT code, of those that learned potentials proposed after 4,093 trial structures. A plasma leaves a layer that is less ordered, and often thicker. Its lattice is r²SCAN+rVV10's, from our DFT code. Its free atoms were relaxed in r²SCAN in VASP, to a largest force of 0.02 eV/Å.", "threshold_in_r²SCAN": {"eV": 5.22, "between_eV": [5.171, 5.461], "found": "where the spare energy vanishes, by interpolation", "the_Ge_leaves_just_above_it_as": "GeO", "ratio_to_the_frozen_removal_energy": 1.17, "note": "After a kick of 5.171 eV, GeO comes clear, but too slowly along the normal to get away. It then still has 1.0 eV of sideways motion, and wasn't followed further, so it might bounce off, and a kick under this threshold remove it in the end."}, "the_kicked_atoms": {"about": "In r²SCAN, before the kick. Bonds are judged by distance, up to 1.25 times the covalent radii's sum, but none is counted between a compound's cations, and only one for an H on a non-metal. Bader's charges scatter by about 0.1 e between like atoms, and divide a bond between the host's own atoms unreliably.", "kicked_mass_Da": 88.6, "depth_of_the_Ge_under_the_highest_atom_Å": 0.07, "bonds_to_the_rest_Å": {"Ge–Ge": [2.59, 2.59], "O–Ge": [1.76]}, "bonds_within_the_group_Å": {"Ge–O": [1.86]}, "Bader_charges_e": {"the_kicked_Ge": 0.64, "the_whole_group": -0.53, "mean_of_the_atoms_that_hold_it": {"Ge": 0.18}}, "the_slab's_gap_on_these_k_points_eV": 0.55}, "frozen_removal_energy": {"about": "The energy to take the kicked atoms far away with every atom frozen, theirs and the slab's, as single points on the r²SCAN structure. The slab and the free atoms are each neutral, and each the lowest that a few starting spins led to. The other methods start from r²SCAN's electronic states, and only rVV10 has long-range dispersion. Nothing relaxes, so it's more than a desorption energy.", "eV": {"r²SCAN": 4.45, "r²SCAN+rVV10": 4.63, "PBEsol": 4.2, "RPBE": 3.23, "HSE06": 4.62}, "the_methods": "agree that it costs energy", "spread_eV": 1.41, "spread_%_of_r²SCAN's": 31.6, "moments_in_r²SCAN_μB": {"free GeO": 0, "the slab that is left": 1.0}, "note": "A level of the slab's is partly filled, by the smearing or at only some k-points, so its moment isn't an isolated vacancy's."}, "trials_in_r²SCAN": [{"kick_eV": 3.938, "outcome": "the Ge turned back", "after_fs": 359, "steps_calculated": 135, "highest_rise_of_the_group's_centre_Å": 2.62, "gained_by_changes_of_spin_state_eV": 0.02, "drift_of_the_total_energy_%_of_the_kick": 1.1}, {"kick_eV": 4.897, "outcome": "the Ge turned back", "after_fs": 304, "steps_calculated": 109, "highest_rise_of_the_group's_centre_Å": 3.23, "gained_by_changes_of_spin_state_eV": 0.04, "drift_of_the_total_energy_%_of_the_kick": 1.6}, {"kick_eV": 5.171, "outcome": "GeO comes clear, but would fall back", "after_fs": 295, "steps_calculated": 108, "highest_rise_of_the_group's_centre_Å": 3.86, "kinetic_energy_along_the_normal_eV": 0.1, "binding_that_remains_eV": 0.12, "spare_eV": -0.04, "gained_by_changes_of_spin_state_eV": 0.01, "drift_of_the_total_energy_%_of_the_kick": 1.4}, {"kick_eV": 5.461, "outcome": "GeO leaves", "after_fs": 243, "steps_calculated": 89, "highest_rise_of_the_group's_centre_Å": 3.89, "kinetic_energy_along_the_normal_eV": 0.34, "binding_that_remains_eV": 0.11, "spare_eV": 0.19, "gained_by_changes_of_spin_state_eV": 0.02, "drift_of_the_total_energy_%_of_the_kick": 1.5}, {"kick_eV": 6.09, "outcome": "GeO leaves", "after_fs": 224, "steps_calculated": 82, "highest_rise_of_the_group's_centre_Å": 4.36, "kinetic_energy_along_the_normal_eV": 1.16, "binding_that_remains_eV": 0.05, "spare_eV": 1.07, "gained_by_changes_of_spin_state_eV": 0.05, "drift_of_the_total_energy_%_of_the_kick": 1.1}, {"kick_eV": 6.533, "outcome": "GeO leaves", "after_fs": 231, "steps_calculated": 86, "highest_rise_of_the_group's_centre_Å": 4.49, "kinetic_energy_along_the_normal_eV": 0.98, "binding_that_remains_eV": 0.1, "spare_eV": 0.84, "gained_by_changes_of_spin_state_eV": 0.02, "drift_of_the_total_energy_%_of_the_kick": 1.1}], "the_slowest_flight_that_left": {"about": "In r²SCAN, after the kick of 5.461 eV. The rise, the kinetic energy and the pull are along the normal, for the centre of mass of the kicked atoms with any ligands that hung on them, less any that have broken away. Their moment is that within the PAW spheres, which hold only part of it.", "columns": ["fs", "rise_Å", "kinetic_energy_eV", "the_cell's_potential_energy_eV", "pull_back_eV_per_Å", "moment_μB"], "rows": [[15.89, 0.52, 4.23, 1.02, 3.78, 0.0], [36.34, 1.05, 2.1, 2.06, 3.71, 0.0], [63.34, 1.55, 1.37, 2.71, 0.17, 0.18], [90.34, 2.03, 1.74, 3.0, -0.73, 0.33], [117.34, 2.51, 1.16, 3.48, 1.47, 0.14], [156.34, 3.03, 0.62, 3.69, 0.33, 0.05], [201.34, 3.51, 0.42, 3.69, 0.28, 0.0]], "hardest_pull_eV_per_Å": 4.2, "at_a_rise_of_Å": 0.84, "as_GeO_comes_clear": {"angle_from_the_normal_deg": 61, "kinetic_energy_of_its_sideways_motion_eV": 1.09, "kinetic_energy_of_its_rotation_and_vibration_eV": 0.02, "kinetic_energy_of_the_slab_eV": 0.34, "largest_move_of_an_atom_of_the_slab_Å": 0.92}}, "tests_of_the_method": {"The frozen removal energy in r²SCAN on a Γ-centred 3×3 mesh": {"eV": 4.54, "difference_eV": 0.09, "difference_%": 2.0}}, "structure": {"about": "In Å, with atoms counted from 0.", "cell": [[11.313, 0.0, 0.0], [0.0, 11.313, 0.0], [0.0, 0.0, 23.9]], "symbols": ["Ge", "Ge", "Ge", "Ge", "Ge", "Ge", "Ge", "Ge", "Ge", "Ge", "Ge", "Ge", "Ge", "Ge", "Ge", "Ge", "H", "H", "H", "H", "H", "H", "H", "H", "H", "H", "H", "H", "H", "H", "H", "H", "Ge", "Ge", "Ge", "Ge", "Ge", "Ge", "Ge", "Ge", "Ge", "Ge", "Ge", "Ge", "Ge", "Ge", "Ge", "Ge", "Ge", "Ge", "Ge", "Ge", "Ge", "Ge", "Ge", "Ge", "Ge", "Ge", "Ge", "Ge", "Ge", "Ge", "Ge", "Ge", "Ge", "Ge", "Ge", "Ge", "Ge", "Ge", "Ge", "Ge", "O"], "positions": [[8.485, 5.657, 2.938], [0.0, 8.485, 2.938], [8.485, 0.0, 2.938], [0.0, 2.828, 2.938], [2.828, 5.657, 2.938], [5.657, 8.485, 2.938], [2.828, 0.0, 2.938], [5.657, 2.828, 2.938], [9.899, 4.243, 4.352], [1.414, 7.071, 4.352], [9.899, 9.899, 4.352], [1.414, 1.414, 4.352], [4.243, 4.243, 4.352], [7.071, 7.071, 4.352], [4.243, 9.899, 4.352], [7.071, 1.414, 4.352], [7.63, 4.815, 2.007], [9.34, 6.498, 2.007], [0.842, 9.34, 2.007], [10.472, 7.63, 2.007], [7.648, 10.459, 2.0], [9.322, 0.855, 2.0], [10.459, 1.992, 2.0], [0.855, 3.665, 2.0], [1.992, 4.802, 2.0], [3.665, 6.511, 2.0], [4.802, 7.648, 2.0], [6.511, 9.322, 2.0], [1.974, 10.472, 2.007], [3.683, 0.842, 2.007], [4.815, 1.974, 2.007], [6.498, 3.683, 2.007], [0.007, 5.65, 5.767], [2.855, 8.45, 5.766], [11.306, -0.003, 5.766], [2.784, 2.873, 5.764], [5.66, 5.664, 5.766], [8.442, 8.528, 5.775], [5.667, 11.303, 5.768], [8.52, 2.802, 5.766], [1.391, 4.266, 7.269], [4.269, 7.059, 7.238], [1.412, 9.861, 7.128], [4.219, 1.437, 7.091], [7.109, 4.245, 7.129], [9.882, 7.089, 7.111], [7.049, 9.92, 7.282], [9.911, 1.387, 7.238], [2.865, 5.654, 8.701], [5.649, 8.468, 8.724], [2.827, 0.0, 8.489], [5.657, 2.83, 8.49], [8.503, 5.69, 8.551], [11.281, 8.467, 8.551], [8.502, 0.007, 8.725], [0.001, 2.792, 8.701], [4.206, 4.086, 10.079], [7.191, 7.123, 10.126], [4.098, 9.869, 10.072], [7.1, 1.558, 10.072], [9.712, 4.106, 10.06], [1.55, 7.257, 10.06], [9.846, 9.779, 10.126], [1.569, 1.449, 10.077], [6.338, 4.96, 10.85], [8.663, 8.306, 11.904], [4.96, 0.696, 10.861], [8.005, 3.256, 11.715], [10.989, 5.981, 10.947], [2.4, 8.965, 11.715], [0.695, 10.632, 10.849], [3.263, 2.391, 11.698], [9.98, 6.992, 11.973]], "held_atoms": [0, 1, 2, 3, 4, 5, 6, 7, 8, 9, 10, 11, 12, 13, 14, 15, 16, 17, 18, 19, 20, 21, 22, 23, 24, 25, 26, 27, 28, 29, 30, 31], "kicked_atoms": [65, 72], "direction_of_the_kick": [0, 0, 1], "moves_of_over_0.2_Å_by_the_end_of_the_trial_at_5.461_eV": {"Ge 48": [-0.1, 0.04, 0.21], "Ge 55": [-0.04, 0.1, 0.21], "Ge 57": [0.16, 0.26, 0.22], "Ge 60": [0.05, 0.23, 0.24], "Ge 61": [-0.23, -0.05, 0.24], "Ge 62": [-0.25, -0.16, 0.22], "Ge 65": [1.93, -1.93, 4.12], "Ge 68": [-0.52, 0.52, 0.54], "O 72": [1.46, -1.45, 2.85]}}, "run_times": ["r²SCAN relaxation in VASP (73 atoms): 511 s on 32 vCPUs (AMD EPYC).", "single point in VASP (r²SCAN), 8 runs (71 to 73 atoms): 84 to 775 s each on 32 vCPUs (AMD EPYC, Intel Xeon).", "single points of a free atom or molecule in VASP, in several spin states (r²SCAN), 5 runs (2 atoms): 51 to 195 s each on 16 vCPUs (AMD EPYC, Intel Xeon).", "a leg of a r²SCAN trajectory in VASP, 16 runs (73 atoms): 403 to 5,176 s each on 32 vCPUs (AMD EPYC, Intel Xeon).", "single points in VASP (r²SCAN, r²SCAN+rVV10, PBEsol, RPBE), 2 runs (71 to 73 atoms): 161 to 216 s each on 32 vCPUs (AMD EPYC, Intel Xeon).", "single points of a free atom or molecule in VASP, in several spin states (r²SCAN, r²SCAN+rVV10, PBEsol, RPBE) (2 atoms): 240 s on 16 vCPUs (Intel Xeon).", "r²SCAN single point in VASP, with Bader's charges by critic2 (73 atoms): 91 s on 32 vCPUs (AMD EPYC).", "single points in VASP (r²SCAN, HSE06), 2 runs (71 to 73 atoms): 899 to 1,224 s each on 32 vCPUs (AMD EPYC, Intel Xeon).", "single points of a free atom or molecule in VASP, in several spin states (r²SCAN, HSE06) (2 atoms): 223 s on 16 vCPUs (Intel Xeon)."]}